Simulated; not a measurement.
{"formula": "Zn3GaAlSe6", "space_group": "R3", "property": "surface energy and band edges", "of": {"face": "(1 1 -2 3)", "terminations": ["Zn, with GaAl at 0.37 Å beneath it as cut", "2 Zn, with 2 Se at 1.33 Å beneath it as cut"]}, "method": {"name": "r²SCAN on a slab", "program": "dft"}, "notes": ["The cut parts a slightly buckled plane of atoms, and a face that ends in the whole plane can have very different values.", "The cut breaks 6.9 Zn–Se (2.46 to 2.52 Å), 1.2 Al–Se (2.41 Å) and 1.2 Ga–Se (2.42 Å) bonds per nm², for the two new faces together.", "The slab's two sides differ, so its energy and stress are their means, and any pair of numbers is in the order of the terminations.", "The slab is bare and stoichiometric. A learned potential (PET-OMat) chose its cut.", "The remaining notes are on the crystal's structure and ground state.", "The gap in r²SCAN is typically 20 to 30% too narrow, by our tests."], "caution": "Some of these results are doubtful; see the notes after them.", "structure": {"cell": {"a": 6.867, "c": 19.354}, "sites": [["Zn", "9b", 0.0057, 0.3154, 0], ["Ga", "3a", 0, 0, 0.1647], ["Al", "3a", 0, 0, 0.5006], ["Se", "3a", 0, 0, 0.2907], ["Se", "3a", 0, 0, 0.6261], ["Se", "3a", 0, 0, 0.9478], ["Se", "9b", 0.0005, 0.3363, 0.127]], "relaxed_in": "r²SCAN", "starting_structure": "a calculated one, made by putting other elements into a structure from the Materials Project or the Crystallography Open Database and relaxing it with the learned potential PET-OMat", "slab": {"atoms": 66, "thickness_A": 18.2, "surface_cell": {"a": 7.57, "b": 11.89, "gamma": 74.8}}}, "values": {"mean_surface_energy_J_per_m2": null, "ionisation_energy_eV": null, "electron_affinity_eV": null}, "ground_state": {"method": "r²SCAN", "program": "dft", "energy_above_hull_meV_per_atom": 22, "magnetic_order": "none"}, "notes_on_the_results": {"notes": ["As cut, the slab has an electric field inside, from a polar cut or from charge that passes between its sides, and it wasn't relaxed. Another termination of this face needn't have one. Such a field tilts a slab's levels, and makes its energy depend on its thickness. So its figures are unreliable, and none is given as a value."], "on_the_method": {"known_error": "None applies, since it gives no value."}}, "run_times": {"this_property": ["The learned potential PET-OMat, first guess at the structure, which DFT may not use (11 atoms): 9 s on 4 vCPUs (AMD EPYC).", "The learned potential PET-OMat, screening and relaxations of candidate slabs, 4 runs (at most 128 atoms): from 63 s (1 face) to 6.3 min (13 faces) on 16 vCPUs (AMD EPYC), summing to 10 min.", "r²SCAN single point, 23 runs: from 18 s (33 atoms, 6 k-points, cell with vacuum) to 11 min (132 atoms, 20 k-points, cell with vacuum) on 16 vCPUs (AMD EPYC), summing to 39 min.", "r²SCAN single point, 7 runs: from 16 s (11 atoms, 42 k-points) to 71 s (22 atoms, 32 k-points) on 4 vCPUs, summing to 4.2 min.", "r²SCAN relaxation in a fixed cell, 7 runs (cell with vacuum): from 29 s (33 atoms, 6 k-points, 6 steps) to 4.2 min (132 atoms, 4 k-points, 6 steps) on 16 vCPUs (AMD EPYC), summing to 11 min.", "r²SCAN single point with band energies, 3 runs (6 k-points, cell with vacuum): from 52 s (55 atoms, bands at 17 k-points) to 8.2 min (132 atoms, bands at 14 k-points) on 16 vCPUs (AMD EPYC), summing to 11 min.", "r²SCAN single point with band energies, 2 runs (11 atoms, bands at 1 k-point): 8 s (3×3×3 k-mesh) and 10 s (50 k-points) on 4 vCPUs (AMD EPYC).", "HSE06 single point with band energies (11 atoms, 50 k-points, bands at 2 k-points): 36 s on 16 vCPUs (AMD EPYC).", "HSE06 single point, 3 runs (4 k-points, cell with vacuum): from 75 s (33 atoms) to 15 min (88 atoms) on 16 vCPUs (AMD EPYC), summing to 17 min.", "Together these used 24 vCPU-hours.", "These runs were for 7 cuts of its faces together."]}}